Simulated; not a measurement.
{"formula": "Sm3CuGeS7", "space_group": "P6_3", "property": "elastic stiffness", "method": {"name": "r²SCAN, from the stresses under strains of about 1% with the atoms relaxed, at 0 K", "program": "our DFT code", "known_error": "In our tests of r²SCAN on semiconductors and insulators without moments, the bulk modulus was typically 6% from the measured one (167 crystals), and the shear modulus 4%, mostly too high (57)."}, "notes": ["The constants are the independent ones, in Voigt's notation, with x along a and y in the plane of a and b.", "The first three moduli are a polycrystal's, as Hill's means of Reuss's and Voigt's bounds, and they give the sound speeds and the Debye temperature. The hydrostatic bulk modulus is a single crystal's, in the limit of zero pressure. The minimum conductivity is Cahill's estimate of what vibrations alone would carry in the same solid fully disordered, at high temperature, and isn't the crystal's.", "An elastically stable crystal can still have unstable vibrations.", "With 4f held in the core, any softening from those electrons' order or their response to a strain is left out. In our tests on 19 such crystals of trivalent lanthanides, eight of them elements, the bulk modulus was typically 4% from the measured one.", "The remaining notes are on the crystal's structure and ground state.", "Sm is calculated as trivalent, with its 4f electrons held in the core, so their moment and levels are left out. Its PAW file is pslibrary's, regenerated with an added f projector that was set by agreement with VASP.", "Sm's empty 4f level may really lie below the conduction band, and narrow the gap.", "r²SCAN puts Cu's and Ag's filled d levels too high, so such a compound's gap is typically 0.6 to 1.1 eV too narrow, and can close."], "values": {"bulk_modulus_GPa": 70.9, "shear_modulus_GPa": 36.5, "young_modulus_GPa": 93.4, "poisson_ratio": 0.28, "elastically_stable": true, "elastic_constants_GPa": {"C11": 129, "C12": 41.4, "C13": 53.4, "C33": 89.7, "C44": 39.0}, "density_g_per_cm3": 5.28, "hydrostatic_bulk_modulus_GPa": 70.3, "bulk_modulus_bounds_GPa": [70.3, 71.6], "shear_modulus_bounds_GPa": [35.3, 37.7], "universal_anisotropy_index": 0.35, "bulk_over_shear_modulus": 1.94, "young_moduli_along_x_y_z_GPa": [96.3, 96.3, 56.2], "linear_compressibilities_along_x_y_z_per_TPa": [3.79, 3.79, 6.64], "longitudinal_sound_speed_km_per_s": 4.76, "transverse_sound_speed_km_per_s": 2.63, "mean_sound_speed_km_per_s": 2.93, "debye_temperature_K": 315, "minimum_lattice_thermal_conductivity_W_per_m_K": 0.73}, "measured": ["Measured: density 5.3768 g/cm³ (hexagonal, calculated from X-ray cell).", "Measured: density 5.382 g/cm³ (hexagonal, calculated from X-ray cell)."], "structure": {"cell": {"a": 10.057, "c": 5.826}, "sites": [["Sm", "6c", 0.1294, 0.3569, 0], ["Cu", "2a", 0, 0, 0.0389], ["Ge", "2b", "1/3", "2/3", 0.4167], ["S", "2b", "1/3", "2/3", 0.7912], ["S", "6c", 0.0933, 0.2539, 0.5257], ["S", "6c", 0.1026, 0.582, 0.2616]], "relaxed_in": "r²SCAN", "starting_structure": "a calculated one from the Materials Project"}, "ground_state": {"method": "r²SCAN", "program": "our DFT code", "energy_above_hull_meV_per_atom": 0, "magnetic_order_without_4f_moments": "none"}, "run_times": {"this_property": ["Our DFT code, r²SCAN relaxation in a fixed cell for the elastic constants, 5 runs (24 atoms, 45 k-points): from 16 s (3 steps) to 62 s (4 steps) on 16 vCPUs (AMD EPYC), summing to 2.8 min."]}}